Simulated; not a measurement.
{"formula": "Mn3In2Sb3O14", "space_group": "C2/m", "property": "surface energy and band edges", "of": {"face": "(2 0 -1)", "terminations": ["O, with 2 O at 0.21 Å beneath it as cut", "3 O, with O at 0.23 Å beneath it as cut"]}, "method": {"name": "r²SCAN+U (U = 1.7 eV on Mn) on a slab", "program": "dft"}, "notes": ["The cut breaks 6.7 Sb–O (1.93 to 1.96 Å), 4.5 In–O (2.57 Å) and 4.5 Mn–O (2.15 to 2.36 Å) bonds per nm², for the two new faces together.", "The slab's two sides differ, so its energy and stress are their means, and any pair of numbers is in the order of the terminations.", "With a U, the d or f electrons at a face may have several states, and no other was sought.", "The slab is bare and stoichiometric. A learned potential (PET-OMat) chose its cut.", "The values leave out spin–orbit coupling.", "The remaining notes are on the crystal's structure and ground state.", "In our tests on oxides of divalent Mn or Ni, the gap in r²SCAN with a U was mostly too narrow, by up to 1.8 eV.", "r²SCAN+U can choose the wrong magnetic order, or give one to a crystal that really has none."], "caution": "Some of these results are doubtful; see the notes after them.", "structure": {"cell": {"a": 12.165, "b": 7.097, "c": 7.252, "beta": 124.18}, "sites": [["Mn", "2a", 0, 0, 0], ["Mn", "2b", 0, 0.5, 0], ["Mn", "2c", 0, 0, 0.5], ["In", "4f", 0.25, 0.25, 0.5], ["Sb", "2d", 0, 0.5, 0.5], ["Sb", "4e", 0.25, 0.25, 0], ["O", "4i", 0.1271, 0, 0.3815], ["O", "4i", 0.1701, 0, 0.9372], ["O", "4i", 0.4034, 0, 0.6392], ["O", "8j", 0.119, 0.289, 0.6782], ["O", "8j", 0.1285, 0.3009, 0.0901]], "relaxed_in": "r²SCAN+U (U = 1.7 eV on Mn)", "starting_structure": "a calculated one from the Materials Project", "slab": {"atoms": 66, "thickness_A": 17.3, "surface_cell": {"a": 7.1, "b": 7.25, "gamma": 119.3}}}, "values": {"mean_surface_energy_J_per_m2": null, "ionisation_energy_eV": null, "electron_affinity_eV": null}, "ground_state": {"method": "r²SCAN+U", "program": "dft", "energy_above_hull_meV_per_atom": 40, "magnetic_order": "ferrimagnetic", "kind_of_order_is_decided_in_this_method": false}, "notes_on_the_results": {"notes": ["As cut, the slab has an electric field inside, from a polar cut or from charge that passes between its sides, and it wasn't relaxed. Another termination of this face needn't have one. Such a field tilts a slab's levels, and makes its energy depend on its thickness. So its figures are unreliable, and none is given as a value.", "The remaining notes are on the crystal's structure and ground state.", "The magnetic order is undecided, since the lowest states are too close to rank with confidence."], "on_the_method": {"known_error": "None applies, since it gives no value."}}, "run_times": {"this_property": ["The learned potential PET-OMat, first guess at the structure, which DFT may not use (22 atoms): 11 s on 4 vCPUs (AMD EPYC).", "The learned potential PET-OMat, screening and relaxations of candidate slabs, 3 runs (at most 96 atoms): from 4.5 min to 11 min (both of those: 1 face) on 16 vCPUs, summing to 26 min.", "r²SCAN+U single point, 30 runs (spin-polarised): from 12 s (44 atoms, 30 k-points) to 30 min (66 atoms, 64 k-points, cell with vacuum) on 16 vCPUs, summing to 2.9 h.", "r²SCAN+U single point, 3 runs (22 atoms, 45 k-points, spin-polarised): 32 to 63 s each on 4 vCPUs (Intel Xeon), summing to 2.2 min.", "r²SCAN+U single point, 4 runs (132 atoms, 40 k-points, spin-polarised, cell with vacuum): 13 to 33 min each on 32 vCPUs (Intel Xeon), summing to 85 min.", "r²SCAN+U relaxation in a fixed cell, 15 runs (spin-polarised): from 53 s (44 atoms, 30 k-points, 6 steps) to 15 min (88 atoms, 18 k-points, cell with vacuum, 5 steps) on 16 vCPUs, summing to 90 min.", "r²SCAN+U relaxation in a fixed cell, 4 runs (spin-polarised): from 11 min (44 atoms, 480 k-points, 9 steps) to 18 min (132 atoms, 18 k-points, cell with vacuum, 15 steps) on 32 vCPUs, summing to 53 min.", "HSE06 single point (22 atoms, 3×3×3 k-mesh, spin-polarised): 19 s on 16 vCPUs (AMD EPYC).", "r²SCAN+U single point with band energies (22 atoms, 3×3×3 k-mesh, bands at 1 k-point, spin-polarised): 23 s on 4 vCPUs (Intel Xeon).", "r²SCAN+U single point with band energies (132 atoms, 12 k-points, bands at 17 k-points, spin-polarised, cell with vacuum): 19 min on 16 vCPUs (Intel Xeon).", "HSE06 single point, unfinished, 3 runs (88 atoms, 6 k-points, spin-polarised, cell with vacuum): 5.0 to 10 h each on 32 vCPUs (Intel Xeon), summing to 20 h.", "HSE06 single point (44 atoms, 9 k-points, spin-polarised, cell with vacuum): 88 min on 16 vCPUs (Intel Xeon).", "Together these used 820 vCPU-hours.", "These runs were for 7 cuts of its faces together."]}}